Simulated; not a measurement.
{"formula": "TiTa5Mo4", "space_group": "P4/mmm", "property": "magnetic ground state among collinear orders", "method": {"name": "r²SCAN", "program": "dft", "known_error": "On metals with no moment on V to Ni or in an f shell in our tests, it told rightly whether a magnet has a net moment or is an antiferromagnet in 4 of 7, gave moments to 7 of 18 that have no magnetic order, and made weak magnets' moments several times too large. Its competing phases and elements may have used any of our builds. Put on one zero, their energies agreed within 0.13 meV per atom in nine of ten, but about one magnetic run in fifty ended in another state."}, "notes": ["The moments are spins alone, and a site's is that within a sphere whose radius is about 0.4 of its atom's shortest bond.", "The values with spin–orbit coupling rest on a further run, with no atom moved and the spins started along c. All the others leave it out."], "caution": "Some of these results are doubtful; see the notes after them.", "values": {"magnetic_order": "antiferromagnetic", "kind_of_order_is_decided_in_this_method": false, "net_moment_μB_per_formula_unit": 0.0, "site_moments_μB": {"Ti": [0.51, -0.51]}, "with_spin_orbit": {"sizes_of_spin_moments_μB": {"Ti": 0.37}}, "without_it_on_the_same_k_points": {"sizes_of_spin_moments_μB": {"Ti": 0.46}}, "list_of_orders": [{"order": "the ground state's order (spins opposed in all of the Ti–Ti pairs at 3.22 Å and all at 16.19 Å)", "energy_meV_per_magnetic_atom": -2.6}, {"order": "spins opposed in all of the Ti–Ti pairs at 3.22 Å and none at 16.19 Å", "energy_meV_per_magnetic_atom": -2.6}, {"order": "no moments", "energy_meV_per_magnetic_atom": 0}]}, "structure": {"cell": {"a": 3.224, "c": 16.192}, "sites": [["Ti", "1a", 0, 0, 0], ["Ta", "1d", 0.5, 0.5, 0.5], ["Ta", "2h", 0.5, 0.5, 0.1073], ["Ta", "2h", 0.5, 0.5, 0.3023], ["Mo", "2g", 0, 0, 0.2012], ["Mo", "2g", 0, 0, 0.4011]], "relaxed_in": "r²SCAN", "starting_structure": "a calculated one from the Alexandria database"}, "ground_state": {"method": "r²SCAN", "program": "dft", "energy_above_hull_meV_per_atom": 31}, "notes_on_the_results": {"notes": ["By their coarse meshes of k-points, the list's energies can be several meV off.", "The magnetic order is undecided, since the lowest states are too close to rank with confidence. The values are for one of them. Spins are opposed in all of the Ti–Ti pairs at 3.22 Å and in none at 4.56 Å. The spins form alternating (111) layers, 2.3 Å apart. DFT often gives a metal weak moments that the real one lacks, so this one's may not be real.", "This is the lowest state found from 15 collinear starts. The list's distances and energies, per Ti, are from rougher runs with fewer k-points, on the structure relaxed from parallel spins. With the full k-points, and relaxed only where that promised a gain, this state lies 3.2 meV per Ti below the state without moments. Relaxing this order promised next to no gain, so its structure is the one to which the parallel start relaxed."]}}